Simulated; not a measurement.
{"formula": "LaTeO4F", "space_group": "C2/m", "property": "spin–orbit splittings at the band edges", "method": {"name": "r²SCAN with spin–orbit coupling", "program": "dft", "known_error": "In our tests on 11 semiconductors with no atom heavier than tellurium, r²SCAN's split-off energies were typically 5% under the measured ones (in Carrier and Wei, arXiv:cond-mat/0403409), while its gaps are usually too narrow, and its spin splittings have had only one test against measurement (Sakano et al., arXiv:1205.3005)."}, "notes": ["The bands, and so the gap, were made self-consistent with spin–orbit coupling, with no atom moved.", "The crystal has an inversion, which with time reversal keeps every level twofold, so no band's spins are split.", "The remaining notes are on the crystal's structure and ground state.", "The gap in r²SCAN is typically 20 to 30% too narrow, by our tests."], "values": {"r²SCAN_gap_without_the_coupling_eV": 3.77, "r²SCAN_gap_with_the_coupling_eV": 3.77, "valence_top_at": "Γ", "conduction_bottom_at": "Γ", "valence_spin_splitting_meV": 0, "valence_spin_splitting_coefficient_α_eV_Å": 0, "conduction_spin_splitting_meV": 0, "conduction_spin_splitting_coefficient_α_eV_Å": 0}, "structure": {"cell": {"a": 9.776, "b": 7.667, "c": 7.226, "beta": 105.98}, "sites": [["La", "4i", 0.2051, 0, 0.1199], ["Te", "4i", 0.3488, 0, 0.7151], ["O", "4i", 0.2364, 0, 0.4717], ["O", "4i", 0.4635, 0, 0.2659], ["O", "8j", 0.1945, 0.3205, 0.1439], ["F", "4i", 0.0234, 0, 0.8318]], "relaxed_in": "r²SCAN", "starting_structure": "a calculated one from the Alexandria database"}, "ground_state": {"method": "r²SCAN", "program": "dft", "energy_above_hull_meV_per_atom": 114, "magnetic_order": "none"}, "notes_on_the_results": {"notes": ["Without the coupling, neither edge is a threefold level that lies clear of the other bands, so no split-off energy is given."]}, "run_times": {"this_property": ["r²SCAN+SOC single point with band energies (14 atoms, 45 k-points, with a search for the band edges over many further k-points): 16 s on 16 vCPUs (AMD EPYC)."]}}